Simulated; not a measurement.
{"formula": "C12H15N3S2", "space_group": "Cc", "property": "refractive index and optical absorption", "method": {"name": "r²SCAN+rVV10 by independent particles, moved to HSE06's gap, without excitons, local fields, phonons or spin–orbit coupling", "program": "dft", "known_error": "In our tests on three crystals of molecules or rare-gas atoms the refractive index was 6 to 9% too high, partly because their relaxed cells are denser than the measured ones."}, "notes": ["Local fields, which are strong in a molecule or a molecular ion, would lower the index most along its bonds, and can halve the birefringence.", "The onsets rest on HSE06's gap, which is too narrow in such crystals, and leave out excitons, which lower a real edge and so take back much of that error, or reverse it. In our two tests, that gap lay 0.3 and 0.4 eV above the measured edge of absorption.", "Coordinates of k are in the reciprocal axes of the conventional cell.", "The remaining notes are on the crystal's structure and ground state.", "In a crystal of molecules, the gap in r²SCAN+rVV10 was typically 35 to 45% narrower than by G₀W₀ in our tests."], "values": {"refractive_index_at_long_wavelengths": 1.83, "electronic_permittivity": 3.33, "refractive_index_at_589_nm": 1.89, "refractive_index_at_589_nm_by_polarisation": {"at 53° from a": 1.77, "along b": 1.81, "at 35° from c": 2.08}, "birefringence_at_long_wavelengths": 0.248, "birefringence_at_589_nm": 0.314, "abbe_number": 14, "onset_of_direct_absorption_at_1_per_μm_eV": 3.85, "onset_above_band_gap_eV": 0.01, "onset_of_direct_absorption_at_10_per_μm_eV": 3.85, "direct_absorption_at_589_nm_per_μm": 0, "efficiency_of_an_ideal_solar_cell_0.5_μm_thick_by_direct_absorption_percent": 0.2}, "structure": {"cell": {"a": 11.293, "b": 11.776, "c": 9.676, "beta": 108.08}, "sites": [["C", "4a", 0, 0.0062, 0], ["C", "4a", 0.002, 0.4217, 0.4792], ["C", "4a", 0.0162, 0.3628, 0.6097], ["C", "4a", 0.051, 0.0904, 0.1234], ["C", "4a", 0.0919, 0.3766, 0.421], ["C", "4a", 0.1563, 0.2931, 0.5196], ["C", "4a", 0.1623, 0.2178, 0.7673], ["C", "4a", 0.2243, 0.2918, 0.8992], ["C", "4a", 0.2574, 0.2736, 0.3648], ["C", "4a", 0.3351, 0.3589, 0.8851], ["C", "4a", 0.3676, 0.0261, 0.1205], ["C", "4a", 0.3906, 0.437, 0.0145], ["H", "4a", 0.0739, 0.0516, 0.4919], ["H", "4a", 0.0863, 0.0475, 0.2286], ["H", "4a", 0.0881, 0.1668, 0.7864], ["H", "4a", 0.1274, 0.1403, 0.108], ["H", "4a", 0.1546, 0.3494, 0.918], ["H", "4a", 0.2301, 0.1601, 0.7459], ["H", "4a", 0.2546, 0.2357, 0.994], ["H", "4a", 0.3063, 0.4103, 0.7857], ["H", "4a", 0.3234, 0.2405, 0.3141], ["H", "4a", 0.297, 0.0123, 0.6591], ["H", "4a", 0.3182, 0.4949, 0.0264], ["H", "4a", 0.4066, 0.3002, 0.8728], ["H", "4a", 0.4199, 0.3864, 0.1147], ["H", "4a", 0.469, 0.448, 0.3962], ["H", "4a", 0.4788, 0.35, 0.6305], ["N", "4a", 0.1101, 0.2838, 0.635], ["N", "4a", 0.248, 0.2357, 0.4884], ["N", "4a", 0.4406, 0.109, 0.1883], ["S", "4a", 0.1532, 0.3799, 0.2795], ["S", "4a", 0.388, 0.0218, 0.4605]], "relaxed_in": "r²SCAN+rVV10", "starting_structure": "a measured one from the Crystallography Open Database"}, "ground_state": {"method": "r²SCAN+rVV10", "program": "dft", "energy_above_hull_meV_per_atom": 192, "magnetic_order": "none"}, "notes_on_the_results": {"notes": ["Every transition is moved up by 0.68 eV, which makes the least direct gap 3.85 eV, as in HSE06. That is also its band gap, to within 0.02 eV.", "The transition across r²SCAN+rVV10's least direct gap, at the zone-boundary point k = (0.5, 0.5, 0), is allowed: its Kane energy 2|p|²/m is 1.62 eV, as a mean over polarisations. That is summed over the 2 transitions within about 0.03 eV of the lowest.", "The polarisations' onsets lie close together: their spread, from where one reaches 1 per μm to where all do, is 0.02 eV.", "Up to 11 eV, the mean ε₂, smoothed by 0.1 eV, has peaks of 7.0 at 4.0 eV, 3.8 at 7.0 eV and 2.8 at 9.1 eV."]}, "run_times": {"this_property": ["HSE06 single point with band energies (64 atoms, 12 k-points, bands at 3 k-points): 62 s on 16 vCPUs (Intel Xeon).", "r²SCAN+rVV10 single point with independent-particle optics (64 atoms, 32 k-points, 16-point k-mesh for the optics, 241 bands, k·p interpolation between the k-points): 34 s on 16 vCPUs (AMD EPYC).", "r²SCAN+rVV10 single point with independent-particle optics (64 atoms, 32 k-points, 1 k-point for the optics, 89 empty bands): 66 s on 16 vCPUs (Intel Xeon).", "Together these used 43 vCPU-minutes."]}}